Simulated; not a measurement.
{"formula": "Fr2AmF8", "space_group": "I4/mmm", "property": "refractive index and optical absorption", "method": {"name": "r²SCAN by independent particles, moved to HSE06's gap, without excitons, local fields, phonons or spin–orbit coupling", "program": "dft", "known_error": "We have no test on magnets, and in our tests on 54 other crystals with direct gaps over 1.2 eV, it missed the refractive index measured below the gap by 3% on average."}, "notes": ["In a magnet one shift for all transitions is crude, and those within an ion's own shell, which colour many such crystals, are missing. With Am, spin–orbit coupling could lower the edge by anything from almost nothing to about 1.2 eV, and no value from this spectrum is corrected for that. If p, d or f levels of Am form a band edge, spin–orbit coupling mixes them, which can brighten a weak or forbidden transition, though not one that parity forbids. r²SCAN misplaces the f levels of Am, so the transitions from or to them are unreliable.", "Spin–orbit coupling, which is left out, splits a partly filled f shell, and may change the gap and this spectrum markedly.", "The onsets share the error of HSE06's gap. We have no test on such magnets, and in our tests on four magnetic dioxides of actinides HSE06 missed the measured gap by 0.3 eV on average.", "Coordinates of k are in the reciprocal axes of the conventional cell.", "The remaining notes are on the crystal's structure and ground state.", "Nearly all the compounds of Am and Fr from which the hull is built are copies of like elements' compounds, so a missing competing phase is likelier than usual.", "A partly filled 5f shell has several states in r²SCAN, and a calculation can end in one that is up to 0.1 eV per atom above the lowest, with another gap and another ranking of the magnetic orders. In our tests against measurement, r²SCAN bound trivalent americium too weakly, by about 0.8 eV for each Am atom, and tetravalent by 0.4. So it can make americium divalent where it really isn't.", "The ground state's moments on americium are the spins alone, without the orbital moments that spin–orbit coupling brings. In trivalent americium, the usual kind, the orbital moment cancels the spin, so americium may really have no moment.", "r²SCAN puts the filled 5f levels of americium too high and the empty ones too low, so the real gap may be much wider than r²SCAN's, as it was by 1.5 to 2 eV in our tests of three dioxides.", "r²SCAN can choose the wrong magnetic order, or give one to a crystal that really has none."], "caution": "The crystal's structure or ground state is in some doubt; see the notes after the results.", "values": {"refractive_index_at_long_wavelengths": 1.63, "electronic_permittivity": 2.65, "refractive_index_at_589_nm": 1.73, "refractive_index_at_589_nm_by_polarisation": {"across c": 1.72, "along c": 1.76}, "birefringence_at_long_wavelengths": 0.013, "birefringence_at_589_nm": 0.032, "abbe_number": null, "onset_of_direct_absorption_at_1_per_μm_eV": 2.59, "onset_above_band_gap_eV": 0.16, "onset_of_direct_absorption_at_10_per_μm_eV": 2.84, "direct_absorption_at_589_nm_per_μm": 0, "efficiency_of_an_ideal_solar_cell_0.5_μm_thick_by_direct_absorption_percent": 9.8}, "structure": {"cell": {"a": 7.215, "c": 11.19}, "sites": [["Fr", "4d", 0, 0.5, 0.25], ["Am", "2a", 0, 0, 0], ["F", "16m", 0.1693, 0.1693, 0.1091]], "relaxed_in": "r²SCAN", "starting_structure": "a guess, made by putting other elements into another crystal's structure, with its cell estimated from like compounds, by learned potentials and a fit to DFT's volumes"}, "ground_state": {"method": "r²SCAN", "program": "dft", "energy_above_hull_meV_per_atom": 28, "magnetic_order": "ferromagnetic", "kind_of_order_is_decided_in_this_method": false}, "notes_on_the_results": {"notes": ["Every transition is moved up by 1.16 eV, which makes the least direct gap 2.47 eV, as in HSE06. The band gap in HSE06 is 2.42 eV, and without phonons nothing is absorbed between the two.", "The transition across r²SCAN's least direct gap, at the zone-boundary point k = (0.5, 0.5, 0), is forbidden or nearly so: its Kane energy 2|p|²/m is under 0.01 eV. The first transition at that point whose mean Kane energy is 1 eV or more lies 2.04 eV higher.", "The polarisations' onsets lie close together: their spread, from where one reaches 1 per μm to where all do, is 0.02 eV.", "Up to 9 eV, the mean ε₂, smoothed by 0.1 eV, has 5 peaks, of which the lowest in energy and the most prominent are 2.1 at 3.3 eV, 2.5 at 5.3 eV, 2.2 at 6.8 eV and 1.2 at 7.6 eV.", "The mean index rises by 0.1995 from 656 to 486 nm, for an Abbe number of 3.7, which doesn't count, since the crystal absorbs at or near those wavelengths.", "Sunlight (AM1.5G) offers 7.2 mA/cm² above the band gap of 2.42 eV, of which a film 500 nm thick on a mirror, with no reflection at its front, absorbs 5.0. With only the radiative loss of a perfect absorber with that gap, a film's efficiency would be 9.8%.", "The remaining notes are on the crystal's structure and ground state.", "The magnetic order is undecided, since the lowest states are too close to rank with confidence. The spins lie 7.2 Å or more apart and hardly couple, so they would be paramagnetic at all but the lowest temperatures.", "The gap depends on the order: in r²SCAN and on the same k-points, another state, with opposed spins and no net moment, has a gap that is 0.10 eV wider."]}, "run_times": {"this_property": ["HSE06 single point with band energies (11 atoms, 3×3×3 k-mesh, bands at 5 k-points, spin-polarised): 2.4 min on 32 vCPUs (AMD EPYC).", "PBEsol+U single point, 2 runs (11 atoms, 2×2×2 k-mesh, spin-polarised): 12 to 13 s each on 4 vCPUs (Intel Xeon).", "PBEsol+U search for the lowest filling of the orbitals (11 atoms, 2×2×2 k-mesh, spin-polarised, light settings): 1.9 min on 4 vCPUs (Intel Xeon).", "HSE06 single point (11 atoms, 3×3×3 k-mesh, spin-polarised): 2.0 min on 16 vCPUs (Intel Xeon).", "r²SCAN single point with independent-particle optics, 2 runs (11 atoms, 128 k-points, spin-polarised): 1.7 min (1 k-point for the optics, 30 empty bands) and 11 min (65 empty bands, k·p interpolation between the k-points) on 4 vCPUs (Intel Xeon).", "Together these used 2.8 vCPU-hours."]}}